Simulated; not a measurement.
{"formula": "CsCdBr3", "space_group": "P6_3/mmc", "property": "point defect", "of": {"defect": "Cs vacancy"}, "method": {"name": "r²SCAN+rVV10 supercell at one k-point, searched from several starting structures in PBEsol, corrected for its size, and set against HSE06's band edges", "program": "VASP 6.6.1, with our DFT code for the band edges and the permittivity, and pydefect 0.10.1 for the correction", "known_error": "This sort of defect wasn't checked systematically, but donors' levels deeper than 0.1 eV were 0.4 eV from measured ones on average, and anion vacancies' 0.6 eV, and localised holes were up to 0.8 eV too deep; formation energies were 0.5 eV off for Schottky and Frenkel pairs, nearly all in halides, and a like calculation of neutral oxygen vacancies was 0.8 eV off."}, "notes": ["Charges from +1 to −1 were calculated, in a supercell of 50 atoms whose images lie 10.1 Å apart. There, at one mean-value k-point, away from Γ, VASP relaxed eight defect structures with PBEsol, and then, with r²SCAN+rVV10, the best at each charge that the defect held. A relaxation stops, often at its first step in the second functional, once it is predicted to gain under 4 meV more in the first or 8 meV in the second, and that gain is counted. One that runs out of steps may have up to 50 meV left. The size correction (after Kumagai and Oba) uses a static permittivity of 6.8 to 10.9 by axis.", "The remaining notes are on the crystal's structure and ground state.", "The gap of a halide in r²SCAN+rVV10 is typically 25 to 35% too narrow, by our tests."], "caution": "Some of these results are doubtful; see the notes after them.", "values": {"host_band_gap_eV": 4.12, "stable_charges": [1, 0, -1], "further_charges_may_be_stable": true, "transition_levels": [{"charges": "+1/0", "above_valence_band_eV": null, "below_conduction_band_eV": null}, {"charges": "0/-1", "above_valence_band_eV": 0.84, "below_conduction_band_eV": 3.28, "kind": "hole localised at the defect"}], "formation_energy_with_fermi_level_at_valence_band_top_eV": {"+1": 1.79, "0": 2.11, "-1": 2.96}, "formation_energy_with_fermi_level_in_mid_gap_eV": 0.9, "growth_for_these_energies": {"favours_the_defect": "most", "chemical_potentials_from_elements_at_0_K_eV": {"Cs": -3.26}, "in_equilibrium_with": ["Br₂ gas at 1000 K and 1 bar", "solid CdBr₂ from the Materials Project"]}, "opposite_growth": {"chemical_potentials_from_elements_at_0_K_eV": {"Cs": -2.44}, "in_equilibrium_with": ["elemental Cd", "solid CsBr from the Materials Project"], "adds_to_formation_energy_eV": 0.83}, "unpaired_electrons": {"+1": 0, "0": 1, "-1": 0}, "capture_of_a_carrier": {"charge_before": 0, "captures": "electron", "zero_phonon_line_eV": 3.27, "relaxation_energy_eV": 1.13, "mean_phonon_energy_meV": 16, "huang_rhys_factor": 70.9, "classical_barrier_to_nonradiative_capture_eV": 1.02, "emission_peak_if_radiative_eV": 2.15, "emission_width_at_300_K_eV": 0.58}}, "structure": {"cell": {"a": 7.637, "c": 6.656}, "sites": [["Cs", "2c", "1/3", "2/3", 0.25], ["Cd", "2a", 0, 0, 0], ["Br", "6h", 0.8321, 0.6642, 0.25]], "relaxed_in": "r²SCAN+rVV10", "starting_structure": "a measured one from the Crystallography Open Database"}, "ground_state": {"method": "r²SCAN+rVV10", "program": "our DFT code", "energy_above_hull_meV_per_atom": 0, "magnetic_order": "none"}, "notes_on_the_results": {"notes": ["Aligned by the mean electrostatic potential, HSE06's valence-band top lies 0.41 eV below r²SCAN+rVV10's, and its conduction-band bottom 0.19 eV above r²SCAN+rVV10's, whose gap is 3.51 eV with the supercell's settings. Unless it is said below, a deep level stays put while those edges move, so its depth changes by that edge's shift.", "The level (+1/0) isn't settled, since if the localised hole comes out too deep, it comes out too near the valence band. The crossing (+1/−1) doesn't depend on that, and lies 0.58 eV above the valence-band top. At the level (0/−1) the hole is localised on a pair of Br that were 3.86 Å apart. Its energy is taken from the orbital that it empties, in the distorted cell with that orbital filled, since r²SCAN would spread it out, and moves with the valence-band top from r²SCAN to HSE06.", "At a charge of −1, its 12 nearest Br (at first 3.82 to 3.98 Å away) move about 0.05 Å outwards. At a charge of +1, one Br atom nearby moves 2.0 Å towards the site, and then has 2 Br at 2.47 to 2.74 Å, while one other Br atom moves 1.3 Å towards the site. At a charge of 0 the defect has the localised hole. It is shared by two Br, which close from 3.86 to 3.07 Å and hold 45% and 36% of its orbital.", "At a charge of 0 the defect can capture an electron from the conduction-band bottom, which frees 3.27 eV. The atoms then move, by 9.2 amu^½ Å in mass-weighted distance, and give 1.13 eV to phonons, so the emission peaks at 2.15 eV. Of that relaxation, 0.27 eV is the correction for the cell's size, mostly for the ions' polarisation beyond it. The motion and its forces are only those within the cell. By the forces that set off that motion, the phonons' mean energy is 16 meV, and so the Huang–Rhys factor is 71. That makes the band 0.32 eV wide at half its height in the cold, and 0.58 eV at 300 K. The two states' parabolas cross 1.0 eV up, which is the classical barrier to capture without light. Any error in HSE06's gap passes into these energies. Stiff modes rule the phonons' mean energy, so the Huang–Rhys factor is a lower bound. The electron is taken from its band's edge, though by this method it first traps itself in this crystal, by 0.41 eV, which would lower the zero-phonon line by as much. In our tests in GaN, this method's emission peaks were 0.15 to 0.9 eV too low.", "With the Fermi level at the conduction-band bottom, Cd on Cs's site and a distant vacancy of Cd together cost 1.0 eV less, so there this vacancy may turn into such a pair. By this method a hole also traps itself in the perfect crystal, by 0.40 eV, so no more than the rest of its depth binds it to the defect.", "These numbers aren't settled, and are only for information. Counted from the valence-band top, the runs put the level (+1/0) at 0.32 eV.", "Br₂ is taken as no richer than at 1000 K and 1 bar, and all else is at 0 K. With the Fermi level less than 1.16 eV below the conduction-band bottom its energy is below zero, so it would form until it had pushed the Fermi level back.", "The charge 0 is stable by only 0.26 eV, which is within this method's error, so it may not be stable at all. Only the nearest neighbours are listed, so longer bonds may be left out. HSE06 often makes so wide a gap too narrow, by a few tenths of an eV or, in the widest, by over 2 eV, so levels may lie further from one edge or both than is given, and one just inside the true gap may be missed. The edges' error also passes into the formation energies of charged states, and of those with a shallow or localised carrier.", "The remaining notes are on the crystal's structure and ground state.", "The crystal's relaxation began in space group P6_3mc with 10 atoms in the primitive cell, and ended within 0.03 Å of the higher symmetry of space group P6_3/mmc."]}, "run_times": {"this_property": ["Our DFT code, r²SCAN single point, 2 runs (10 atoms): 8 s (36 k-points) and 14 s (150 k-points) on 4 vCPUs (AMD EPYC).", "Our DFT code, r²SCAN single point with band energies, 2 runs (10 atoms, 36 k-points): 10 s (bands at 8 k-points) and 17 s (bands at 40 k-points) on 4 vCPUs (AMD EPYC).", "Our DFT code, HSE06 single point with band energies (10 atoms, 3×3×3 k-mesh, bands at 1 k-point): 64 s on 16 vCPUs (Intel Xeon).", "Our DFT code, r²SCAN single point with band energies (10 atoms, 80 k-points, bands at 4 k-points): 14 s on 4 vCPUs (Intel Xeon 6975P-C).", "Our DFT code, r²SCAN DFPT Γ-point phonons, permittivity and Born charges with their ground state (10 atoms, 36 k-points, further k-points of its own for the field's response): 2.8 min on 4 vCPUs (Intel Xeon Platinum 8175M).", "pydefect, finite-size charge corrections, 14 runs: 2 to 5 s each on 4 vCPUs (AMD EPYC), summing to 39 s.", "Its runs, timed or not, include those on the perfect crystal, and any on an element, but not those behind its hull of competing phases."]}}